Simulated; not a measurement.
{"formula": "Sc4MgCu2Ag", "space_group": "R-3m", "property": "plasma frequency and Fermi velocity", "method": {"name": "r²SCAN", "program": "The DFT code and BoltzTraP2 26.3.1", "known_error": "In our tests on 28 metals, its plasma frequencies missed the measured ones by 13% in the median and were mostly too high, most of all in the magnets Fe and FeSn, at 1.7 and 2.6 times the measured."}, "notes": ["BoltzTraP2 interpolated the bands from 396 irreducible k-points. The sums over the Fermi surface are at 300 K, without spin–orbit coupling. The plasma frequency is Drude's, unscreened. All electrons are taken to have one mean free path λ, which isn't calculated. Correlations that make electrons heavier are left out."], "values": {"plasma_frequency_eV": 3.81, "rms_fermi_velocity_1e5_m_per_s": 3.65, "resistivity_times_mean_free_path_1e-16_ohm_m2": 13.0, "lowest_plasma_frequency_eV": 3.53, "highest_plasma_frequency_eV": 3.95, "resistivity_times_mean_free_path_along_best_axis_1e-16_ohm_m2": 12.3, "resistivity_times_mean_free_path_along_worst_axis_1e-16_ohm_m2": 14.7}, "structure": {"cell": {"a": 4.755, "c": 23.438}, "sites": [["Sc", "6c", 0, 0, 0.1278], ["Sc", "6c", 0, 0, 0.3791], ["Mg", "3a", 0, 0, 0], ["Cu", "6c", 0, 0, 0.2584], ["Ag", "3b", 0, 0, 0.5]], "relaxed_in": "r²SCAN", "starting_structure": "a calculated one from the Alexandria database"}, "ground_state": {"method": "r²SCAN", "program": "dft", "energy_above_hull_meV_per_atom": 59, "magnetic_order": "none"}, "notes_on_the_results": {"notes": ["The plasma frequency is 3.95 eV in the ab plane and 3.53 along c, with a root mean square of 3.81. On their own k-mesh, these sums have 0.80 states per eV and atom at the Fermi level.", "The resistivity times λ is 12.3 × 10⁻¹⁶ Ω m² in the ab plane and 14.7 along c, with a harmonic mean of 13.0."]}, "run_times": {"this_property": ["r²SCAN single point with band energies, 2 runs (8 atoms, 256 k-points): 15 s (bands at 58 k-points) and 22 s (bands at 144 k-points) on 4 vCPUs (Intel Xeon).", "r²SCAN single point with band energies, 3 runs (8 atoms, 256 k-points): from 11 s (bands at 320 k-points) to 12 s (bands at 396 k-points) on 16 vCPUs (AMD EPYC), summing to 34 s.", "BoltzTraP2, band interpolation and Boltzmann transport, 3 runs (8 atoms, 7 bands): from 5 s (58 irreducible k-points) to 6 s (144 irreducible k-points) on 4 vCPUs (AMD EPYC), summing to 16 s.", "Together these used 13 vCPU-minutes."]}}